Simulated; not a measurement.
{"formula": "In3I2Cl", "space_group": "I4/mmm", "property": "refractive index and optical absorption", "method": {"name": "r²SCAN+rVV10 by independent particles, moved to HSE06's gap, without excitons, local fields, phonons or spin–orbit coupling", "program": "dft", "known_error": "In our tests on 54 crystals with direct gaps over 1.2 eV, it missed the refractive index measured below the gap by 3% on average, while Abbe numbers were about a quarter too high, and absorption near the edge was often only half the measured."}, "notes": ["If p, d or f levels of I form a band edge, spin–orbit coupling mixes them, which can brighten a weak or forbidden transition, though not one that parity forbids, and can shrink the spread between polarisations.", "The onsets share the error of HSE06's gap. In our tests on 31 oxides and halides of Zn, Cd, Ga, In, Ge, Sn or Sb, HSE06's gap was nearly always narrower than the measured one, by 0.55 eV on average.", "Coordinates of k are in the reciprocal axes of the conventional cell."], "caution": "Some of these results are doubtful; see the notes after them.", "structure": {"cell": {"a": 4.755, "c": 20.009}, "sites": [["In", "2a", 0, 0, 0], ["In", "4e", 0, 0, 0.3445], ["I", "4e", 0, 0, 0.1726], ["Cl", "2b", 0, 0, 0.5]], "relaxed_in": "r²SCAN+rVV10", "starting_structure": "a calculated one from the Alexandria database"}, "values": {"refractive_index_at_long_wavelengths": 2.63, "electronic_permittivity": 6.91, "refractive_index_at_589_nm": 3.02, "refractive_index_at_589_nm_by_polarisation": {"across c": 3.05, "along c": 2.96}, "birefringence_at_long_wavelengths": 0.009, "birefringence_at_589_nm": 0.092, "abbe_number": null, "onset_of_direct_absorption_at_1_per_μm_eV": 1.45, "onset_above_band_gap_eV": 0.08, "onset_of_direct_absorption_at_10_per_μm_eV": 2.64, "direct_absorption_at_589_nm_per_μm": 5.8, "efficiency_of_an_ideal_solar_cell_0.5_μm_thick_by_direct_absorption_percent": 28.0}, "ground_state": {"method": "r²SCAN+rVV10", "program": "dft", "energy_above_hull_meV_per_atom": 97, "magnetic_order": "none"}, "notes_on_the_results": {"notes": ["Every transition is moved up by 0.38 eV, which makes the least direct gap 1.37 eV, as in HSE06. That is also its band gap.", "The transition across r²SCAN+rVV10's least direct gap, at the zone-boundary point k = (0.5, 0, 0.5), is weak: its Kane energy 2|p|²/m is 0.39 eV, as a mean over polarisations (0.24 across c and 0.68 along c). The first transition at that point whose mean Kane energy is 1 eV or more lies 0.68 eV higher.", "Some polarisation reaches 1 per μm at 1.40 eV, and at 1.89 eV all of them do, a spread of 0.49 eV. By axis, it is first reached at 1.89 eV across c and 1.40 eV along c.", "Up to 8 eV, the mean ε₂, smoothed by 0.1 eV, has peaks of 11 at 4.0 eV and 9.3 at 5.0 eV.", "Light of 589 nm lies above the direct gap, so the index there is the real part of a complex one, which we haven't tested and which can change fast with the wavelength. The mean index rises by 0.1903 from 656 to 486 nm, for an Abbe number of 10.6, which doesn't count, since the crystal absorbs at or near those wavelengths.", "Sunlight (AM1.5G) offers 34.1 mA/cm² above the band gap of 1.37 eV, of which a film 500 nm thick on a mirror, with no reflection at its front, absorbs 28.5. With only the radiative loss of a perfect absorber with that gap, a film's efficiency would be 28.0%.", "Spin–orbit coupling, which is left out, narrows the least direct gap by 0.05 eV, and may move the onsets by as much.", "The remaining notes are on the crystal's structure and ground state.", "At its size, the gap in r²SCAN+rVV10 is typically 20 to 40% too narrow, by our tests, and can be under half the real one."]}, "run_times": {"this_property": ["HSE06 single point with band energies (6 atoms, 64 k-points, bands at 1 k-point): 16 s on 16 vCPUs (Intel Xeon).", "r²SCAN+rVV10 single point with independent-particle optics (6 atoms, 72 k-points, 79 bands, k·p interpolation between the k-points): 29 s on 4 vCPUs (AMD EPYC).", "r²SCAN+rVV10 single point with independent-particle optics (6 atoms, 72 k-points, 1 k-point for the optics, 11 empty bands): 25 s on 4 vCPUs (Intel Xeon).", "Together these used 7.9 vCPU-minutes."]}}